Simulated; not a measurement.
{"formula": "Ti9Ni2Ru18B8", "space_group": "P4/mbm", "property": "relaxed structure and formation energy", "method": {"name": "r²SCAN", "program": "dft", "known_error": "On magnetic metals in our tests, it missed measured formation enthalpies by 0.08 eV per atom and volumes by 2% on average. Its competing phases and elements may have used any of our builds. Put on one zero, their energies agreed within 0.13 meV per atom in nine of ten, but about one magnetic run in fifty ended in another state."}, "notes": ["A learned potential took the relaxation's first steps, and DFT finished it. No distortion of lower symmetry was looked for, except any that an order of spins or orbitals brings, so the crystal may be unstable against one.", "The hull is built from a list of measured and predicted phases of these elements, in the same method. Most of those were relaxed by a learned potential and then loosely by DFT, which in a few left the potential's cell as it was.", "In our tests the cohesive energies of 22 transition metals missed by 0.4 eV per atom on average, and a compound carries its elements' errors in proportion.", "The states at the Fermi level are averaged over about 0.1 eV.", "A label such as Ti1 counts that element's sites, in the structure's order.", "Our list of phases has no other structure of this formula, so none was compared.", "r²SCAN can give a metal moments that are too large, or that the real one lacks, and can choose the wrong order."], "caution": "Some of these results are doubtful; see the notes after them.", "structure": {"cell": {"a": 17.468, "c": 2.98}, "sites": [["Ti", "2a", 0, 0, 0], ["Ti", "4g", 0.1714, 0.6714, 0], ["Ti", "4g", 0.3023, 0.8023, 0], ["Ti", "8i", 0.0354, 0.8121, 0], ["Ni", "4g", 0.0487, 0.5487, 0], ["Ru", "4h", 0.4198, 0.9198, 0.5], ["Ru", "8j", 0.0518, 0.6691, 0.5], ["Ru", "8j", 0.0688, 0.0988, 0.5], ["Ru", "8j", 0.0812, 0.2557, 0.5], ["Ru", "8j", 0.168, 0.7893, 0.5], ["B", "8i", 0.0369, 0.337, 0], ["B", "8i", 0.1207, 0.1704, 0]], "relaxed_in": "r²SCAN", "before_relaxation": {"source": "a calculated one from the Materials Project", "space_group": "P4/mbm", "cell": {"a": 17.608, "c": 2.994}, "sites": [["Ti", "2a", 0, 0, 0], ["Ti", "4g", 0.1707, 0.6707, 0], ["Ti", "4g", 0.3041, 0.8041, 0], ["Ti", "8i", 0.0346, 0.8135, 0], ["Ni", "4g", 0.0508, 0.5508, 0], ["Ru", "4h", 0.4176, 0.9176, 0.5], ["Ru", "8j", 0.0505, 0.6698, 0.5], ["Ru", "8j", 0.07, 0.0975, 0.5], ["Ru", "8j", 0.0809, 0.2541, 0.5], ["Ru", "8j", 0.1683, 0.7885, 0.5], ["B", "8i", 0.0382, 0.3364, 0], ["B", "8i", 0.1214, 0.1696, 0]]}}, "values": {"formation_energy_eV_per_atom": -0.574, "energy_above_hull_meV_per_atom": 37, "cohesive_energy_eV_per_atom": 6.37, "band_gap_eV": 0.0, "states_at_fermi_level_per_eV_per_atom": 0.43, "unenhanced_sommerfeld_coefficient_mJ_per_K2_per_mol_of_atoms": 1.0, "density_g_per_cm3": 8.96, "volume_Å3_per_atom": 12.29, "magnetic_order": "ferromagnetic", "kind_of_order_is_decided_in_this_method": false, "net_moment_μB_per_formula_unit": 3.59, "dimensions_of_bonding": 3, "is_polar": false, "nearest_neighbours_Å": {"Ru–B": 2.15, "Ni–Ni": 2.41, "Ti–Ru": 2.54, "Ti–B": 2.63}, "neighbours": {"Ti1": "8 Ru at 2.58 Å and 6 Ti (2 at 2.98 and 4 at 3.34 Å)", "Ti2": "8 Ru (4 at 2.54 and 4 at 2.57 Å), 5 Ti (2 at 2.98, 1 at 3.23 and 2 at 3.42 Å) and 1 Ni at 3.03 Å", "Ti3": "10 Ru (4 at 2.65, 4 at 2.79 and 2 at 3.26 Å), 4 B (2 at 2.67 and 2 at 2.87 Å) and 3 Ti (2 at 2.98 and 1 at 3.23 Å)", "Ti4": "3 B (1 at 2.63, 1 at 2.74 and 1 at 2.90 Å), 10 Ru at 2.78 to 2.92 Å and 4 Ti (2 at 2.98, 1 at 3.34 and 1 at 3.42 Å)", "Ni": "3 Ni (1 at 2.41 and 2 at 2.98 Å), 2 B at 2.49 Å, 8 Ru (4 at 2.58 and 4 at 2.75 Å) and 1 Ti at 3.03 Å", "Ru1": "4 B at 2.21 Å, 4 Ni at 2.75 Å, 6 Ru (2 at 2.78, 2 at 2.87 and 2 at 2.98 Å) and 2 Ti at 3.26 Å", "Ru2": "2 B at 2.15 Å (88° apart), 4 Ti (2 at 2.57 and 2 at 2.92 Å), 2 Ni at 2.58 Å and 6 Ru at 2.67 to 2.98 Å", "Ru3 and Ru5": "2 B at 2.15 to 2.17 Å (87 to 88° apart), 6 Ti at 2.54 to 2.82 Å and 6 Ru at 2.73 to 3.00 Å", "Ru4": "4 B (2 at 2.20 and 2 at 2.22 Å), 4 Ti (2 at 2.65 and 2 at 2.79 Å) and 6 Ru at 2.67 to 2.98 Å", "B1": "6 Ru (2 at 2.15, 2 at 2.20 and 2 at 2.21 Å), 1 Ni at 2.49 Å and 2 Ti at 2.87 and 2.90 Å", "B2": "6 Ru (2 at 2.15, 2 at 2.17 and 2 at 2.22 Å) and 3 Ti (1 at 2.63, 1 at 2.67 and 1 at 2.74 Å)"}, "lowest_mixture_of_other_formulas": [{"formula": "Ti11Ru18B8", "space_group": "P4/mbm", "share_of_atoms": 0.714, "formation_energy_eV_per_atom": -0.702, "structure_is_by_analogy": true}, {"formula": "Ru", "share_of_atoms": 0.139}, {"formula": "Ti3Ni20B6", "space_group": "Fm-3m", "share_of_atoms": 0.078, "formation_energy_eV_per_atom": -0.427, "structure_is_from": "the Materials Project"}, {"formula": "TiB2", "space_group": "P6/mmm", "share_of_atoms": 0.068, "formation_energy_eV_per_atom": -1.115, "structure_is_from": "the Materials Project"}], "energy_above_that_mixture_meV_per_atom": 37}, "notes_on_the_results": {"notes": ["The formation energy is relative to ω-Ti (lower in r²SCAN than its usual form), ferromagnetic fcc Ni, hcp Ru and α-rhombohedral B.", "The relaxed crystal is itself among the listed phases, one from the Materials Project, and the Materials Project or the COD lists a sample in its space group.", "The magnetic order is undecided, since the lowest states are too close to rank with confidence."]}, "run_times": {"relaxation_and_ground_state": ["The learned potential PET-OMat, first guess at the structure, which DFT may not use (74 atoms): 8 s on 4 vCPUs (AMD EPYC).", "r²SCAN single point, 6 runs (spin-polarised): from 4 s (74 atoms, 10 k-points) to 9 s (74 atoms, 153 k-points) on one H100 GPU, summing to 40 s.", "r²SCAN single point, 3 runs (74 atoms): from 49 s (32 k-points, light settings) to 21 min (96 k-points, spin-polarised) on 4 vCPUs, summing to 24 min.", "r²SCAN single point, 7 runs (spin-polarised): from 30 s (74 atoms, 32 k-points, light settings) to 13 min (148 atoms, 48 k-points) on 16 vCPUs, summing to 28 min.", "r²SCAN relaxation, 2 runs (spin-polarised, 6 steps): 4.5 min (74 atoms, 56 k-points) and 12 min (148 atoms, 32 k-points) on 16 vCPUs (Intel Xeon).", "r²SCAN single point with band energies (74 atoms, 96 k-points, bands at 60 k-points, spin-polarised): 12 s on one H100 GPU.", "Together these used 14 vCPU-hours and 52 s of an H100."]}}